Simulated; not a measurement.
{"formula": "LaZnSn2", "space_group": "P4/nmm", "property": "optical response and colour of a metal", "method": {"name": "r²SCAN", "program": "dft", "known_error": "In our tests on 21 metals, its reflectance near 633 nm missed the measured one by 4 percentage points in the median, but by 19 to 28 in copper, TiN and AuAl₂, and in an earlier test by 38 in VN."}, "notes": ["The spectrum is that of independent particles, without local fields or spin–orbit coupling. The free electrons' damping isn't calculated, but taken as 0.1 eV. The transitions between bands are smeared by 0.1 eV, and their lifetimes, which would smooth peaks and dips, are left out.", "A reflectance is a flat surface's at normal incidence, and the colour is that of its mirror reflection in daylight. They and ε are means over polarisations. The film is free-standing and has that mean ε, and the sunlight is AM1.5G. The sphere is far smaller than the wavelength, and a value for a range is a mean over photon energy. The dip is the lowest clear local minimum from 390 to 750 nm, and its place is only rough.", "r²SCAN misplaces the f levels of La, so the transitions from or to them are unreliable.", "The lowest plasmon is taken as the first energy at which ε₁ rises through zero with an ε₂ under 2, or under 5 if that zero is sharp. The strongest peak of energy loss can lie far higher. Over 8 eV ε₁ often grazes zero, so the plasmon can be many eV wide, and another zero could have counted. Its energy hasn't been tested against measurement."], "values": {"unscreened_plasma_energy_of_free_electrons_eV": 4.6, "least_unscreened_plasma_energy_over_polarisations_eV": 2.92, "polarisation_of_plasmon_and_onset": "across c", "lowest_plasmon_eV": 13.17, "interband_onset_eV": null, "reflectance_percent": {"450 nm": 50, "550 nm": 52, "633 nm": 52, "650 nm": 52}, "permittivity_at_633_nm": {"ε1": 3.5, "ε2": 21}, "dip_in_reflectance": {"wavelength_nm": 450, "reflectance_percent": 50}, "interband_ε2": {"0.5 eV": 49, "0.75 eV": 28, "1 eV": 22, "1.25 eV": 17, "1.5 eV": 18, "2 eV": 21, "3 eV": 19, "5 eV": 7.0}, "colour_CIELAB": {"L*": 77, "a*": 0, "b*": 1, "C*": 1}, "sunlight_absorbed_by_an_opaque_piece_percent": 43, "daylight_through_a_10_nm_film_percent": 22, "width_of_hyperbolic_range_eV": 0.0, "absorption_of_a_small_sphere_in_water_um2_per_um3": {"400 to 700 nm": 13, "700 to 1350 nm": 6.5}, "mean_interband_ε2_from_800_to_2500_nm": 24}, "structure": {"origin_choice": 2, "cell": {"a": 4.472, "c": 10.399}, "sites": [["La", "2c", 0.25, 0.25, 0.2459], ["Zn", "2a", 0.75, 0.25, 0], ["Sn", "2b", 0.75, 0.25, 0.5], ["Sn", "2c", 0.25, 0.25, 0.8425]], "relaxed_in": "r²SCAN", "starting_structure": "a calculated one from the Alexandria database"}, "ground_state": {"method": "r²SCAN", "program": "dft", "energy_above_hull_meV_per_atom": 35, "magnetic_order": "none"}, "notes_on_the_results": {"notes": ["The free electrons' plasma energy is 4.60 eV (5.2 across c and 2.9 along c). The plasmon is given for light polarised across c, where the crystal conducts best. That polarisation's ε₁ first rises through zero at 1.63 eV, but with an ε₂ of 18 that is too damped to count as a plasmon. The lowest zero that is sharp, or has little loss, is the plasmon at 13.17 eV.", "Up to 8 eV, the mean ε₂ of the transitions between bands has a local peak of 21 at 2.0 eV. For light polarised across c, the ε₂ of the transitions between bands is already over 1 at 0.3 eV, the lowest energy that is looked at, so no onset is given. A clear window, in which it stays under 1 just above the plasmon, is looked for only where the plasmon lies under 5 eV.", "The absorption of a small sphere of it in water has no strong, clear peak between 0.5 and 5 eV, but rises to 73 μm² per μm³ by 5 eV. The sphere's plasmon needs ε₁ near −3.5 and a small ε₂.", "From 2.82 eV to 3.61 eV, ε₁ is negative for one polarisation and positive for another, and that is the widest of several such stretches. But to count as hyperbolic it has to be larger in size than ε₂ in both, and no such range is 0.05 eV wide. Within that stretch it comes nearest at 3.04 eV, where ε is −6.7 + 21i across c and 3.3 + 14i along c."]}, "run_times": {"this_property": ["r²SCAN single point with independent-particle optics (8 atoms, 294 k-points, 147-point k-mesh for the optics, 134 bands, k·p interpolation between the k-points): 51 s on 4 vCPUs (AMD EPYC)."]}}